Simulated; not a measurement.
{"formula": "Ba2Pt2Ga", "space_group": "C2/c", "property": "relaxed structure and formation energy", "method": {"name": "r²SCAN", "program": "our DFT code", "known_error": "On alloys and other crystals with few anions or none in our tests, it missed measured formation enthalpies by 0.05 eV per atom and volumes by 1.5% on average. Its competing phases and elements may have used any of our builds. Put on one zero, their energies agreed within 0.13 meV per atom in nine of ten, but about one magnetic run in fifty ended in another state."}, "notes": ["A learned potential took the relaxation's first steps, and DFT finished it. No distortion of lower symmetry was looked for, except any that an order of spins or orbitals brings, so the crystal may be unstable against one.", "The values with spin–orbit coupling rest on a further run, with no atom moved. All the others leave it out. In our tests on six compounds, our DFT code and VASP differed by 0.01 eV per atom on average in the coupling's effect on the formation energy.", "The hull is built from a list of measured and predicted phases of these elements, in the same method. Most of those were relaxed by a learned potential and then loosely by DFT, which in a few left the potential's cell as it was.", "In our tests the cohesive energies of 22 transition metals missed by 0.4 eV per atom on average, and a compound carries its elements' errors in proportion.", "The states at the Fermi level are averaged over about 0.1 eV.", "The formation energy is relative to bcc Ba, fcc Pt and α-Ga.", "Our list of phases has no other structure of this formula, so none was compared."], "values": {"formation_energy_eV_per_atom": -0.845, "energy_above_hull_meV_per_atom": 65, "cohesive_energy_eV_per_atom": 4.5, "band_gap_eV": 0.0, "states_at_fermi_level_per_eV_per_atom": 0.21, "unenhanced_sommerfeld_coefficient_mJ_per_K2_per_mol_of_atoms": 0.49, "density_g_per_cm3": 9.46, "volume_Å3_per_atom": 25.8, "magnetic_order": "none", "formation_energy_with_spin_orbit_eV_per_atom": -0.811, "band_gap_with_spin_orbit_eV": 0.0, "states_at_fermi_level_with_spin_orbit_per_eV_per_atom": 0.18, "dimensions_of_bonding": 3, "is_polar": false, "nearest_neighbours_Å": {"Pt–Ga": 2.62, "Ba–Pt": 3.21}, "neighbours": {"Ba": "6 Pt at 3.21 to 3.37 Å, 4 Ga at 3.53 to 3.80 Å and 5 Ba at 3.78 to 3.95 Å", "Pt": "2 Ga at 2.62 and 2.66 Å (109° apart), 2 Pt at 2.96 and 3.05 Å and 6 Ba at 3.21 to 3.37 Å", "Ga": "4 Pt (2 at 2.62 and 2 at 2.66 Å) and 8 Ba at 3.53 to 3.80 Å"}, "lowest_mixture_of_other_formulas": [{"formula": "BaPtGa", "space_group": "P2_13", "share_of_atoms": 0.6, "formation_energy_eV_per_atom": -0.92, "structure_is_from": "OQMD"}, {"formula": "BaPt", "space_group": "P6_3/mmc", "share_of_atoms": 0.4, "formation_energy_eV_per_atom": -0.893, "structure_is_from": "the Materials Project"}], "energy_above_that_mixture_meV_per_atom": 65}, "structure": {"cell": {"a": 10.255, "b": 6.284, "c": 8.183, "beta": 101.9}, "sites": [["Ba", "8f", 0.1489, 0.132, 0.146], ["Pt", "8f", 0.1269, 0.3718, 0.5031], ["Ga", "4e", 0, 0.6086, 0.25]], "relaxed_in": "r²SCAN", "before_relaxation": {"source": "a calculated one from the Alexandria database", "space_group": "C2/c", "cell": {"a": 10.351, "b": 6.314, "c": 8.329, "beta": 101.79}, "sites": [["Ba", "8f", 0.1499, 0.1291, 0.1481], ["Pt", "8f", 0.1268, 0.3719, 0.5043], ["Ga", "4e", 0, 0.6059, 0.25]]}}, "notes_on_the_results": {"notes": ["The relaxed crystal is itself among the listed phases, one built by analogy with a form of Ca₂Pt₂Ga.", "No lower state came from starting with parallel spins.", "It has no gap, as the valence and conduction bands overlap, by at least 0.56 eV.", "With spin–orbit coupling it has no gap, as the valence and conduction bands overlap by at least 0.44 eV. Without it there is none, as they overlap by at least 0.56 eV. The two overlaps come from different k-points, so a change in them needn't all be the coupling's."]}, "run_times": {"relaxation_and_ground_state": ["The learned potential PET-MAD, first guess at the structure, which DFT may not use (10 atoms): 8 s on 4 vCPUs (Intel Xeon).", "Our DFT code, r²SCAN single point, 2 runs (10 atoms): 14 s (147 k-points, light settings) and 18 s (36 k-points, spin-polarised) on 4 vCPUs (AMD EPYC).", "Our DFT code, r²SCAN single point, 3 runs (10 atoms): from 10 s to 10 s (both of those: 147 k-points, spin-polarised, light settings) on 16 vCPUs (AMD EPYC), summing to 30 s.", "Our DFT code, r²SCAN relaxation (10 atoms, 180 k-points, 6 steps): 16 s on 16 vCPUs (AMD EPYC).", "Our DFT code, r²SCAN single point with band energies, 2 runs (10 atoms, 192 k-points): 10 s (bands at 34 k-points) and 21 s (bands at 234 k-points) on 16 vCPUs (AMD EPYC).", "Our DFT code, r²SCAN single point with band energies (10 atoms, 192 k-points, bands at 9 k-points): 22 s on 4 vCPUs (AMD EPYC).", "Our DFT code, r²SCAN single point with density of states (10 atoms, 75 k-points, 600-point k-mesh for the density of states): 17 s on 16 vCPUs (AMD EPYC).", "Our DFT code, r²SCAN+SOC single point with density of states (10 atoms, 75 k-points, 600-point k-mesh for the density of states): 43 s on 16 vCPUs (AMD EPYC).", "Our DFT code, r²SCAN+SOC single point with band energies (10 atoms, 75 k-points, bands at 12 k-points): 17 s on 16 vCPUs (AMD EPYC).", "Together these used 45 vCPU-minutes."]}}